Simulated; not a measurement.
{"step": "Al(CH3)I* → AlI* + CH3*", "face": "Mo(111)", "about": "Part of a network of reactions for the thermal atomic layer deposition of Mo on itself. The slab was cut from the crystal at rev-vdW-DF2's lattice (a = 3.149 Å), and is 9.7 Å thick, with its lowest 50% of atoms held. In rev-vdW-DF2 its surface energy is 8% above that of the lowest face that was tried, (110). In rev-vdW-DF2's tests of this slab with Cl, CO and an adatom, a finer k-mesh than the energies' moved an energy of adsorption by up to 0.03 eV (1.5%), a wider cell (where the site was the same) by 0.010 eV (0.6%), and more held layers by 0.06 eV (3.7%), where the percentages are of those energies' mean size.", "method": "Plane-wave PAW DFT in our DFT code. rev-vdW-DF2 made the structures and vibrations, from starts that learned potentials proposed, and r²SCAN+rVV10, optB88-vdW and RPBE are single points on those structures. optB88-vdW is close kin to rev-vdW-DF2, so their agreement shows little, and RPBE has no dispersion, so it binds large fragments too weakly. A star marks what is adsorbed. Each fragment is alone in its cell on a clean face, where a film that grows is crowded and rough. Energies are electronic, with no zero-point energy unless they say so. The slab is Mo84, with its lowest 42 atoms held, in a cell of 1.20 nm² by 25 Å, with a dipole correction. Its k-mesh is 2×2 shifted for structures and 3×3 shifted for energies, which are extrapolated from a Gaussian smearing of 0.2 eV. Each energy had a search for lower electronic states. rev-vdW-DF2's also tested for a magnet, and the other methods have spin only where it found one. Wavenumbers are with the slab held still, so by the reduced mass the stretch of a bond to one of its atoms is too low, by up to about half where that atom is much the lighter. Reactants and products are each at their lowest found, and apart, from runs that aren't among those timed here. Atoms count as bonded within 1.22 times the sum of their covalent radii plus 0.1 Å, and hollows of different stacking aren't told apart.", "search": "The learned potential PET-MAD began 36 scans and 80 guesses with the bonds half made, and refined the lowest, which it also tried at 24 other places. Another learned potential climbed from 32 copies of the lowest tops. DFT tried 2 of the lowest paths, and a lower one may exist. Moves between sites and conformers are taken to be faster than the step. One calculator jumped between all these structures, which is the likely cause of any warning on its trajectory's energy.", "known_errors": ["Against 15 barriers of small molecules on Ru, Rh, Ir and NiAl, derived from measurements (three are those of functionals that match molecular beams, one of them RPBE), the mean absolute error was 0.41 eV (46% of the mean size) in rev-vdW-DF2, 0.50 (55%) in r²SCAN+rVV10, 0.35 (39%) in optB88-vdW and 0.16 (18%) in RPBE. On average rev-vdW-DF2 put the 7 from the gas 0.56 eV (77%) too low, the 5 splittings on the surface 0.29 eV (31%) too low and the 3 recombinations 0.28 eV (22%) too high. In rev-vdW-DF2, 29 differences between them of over 0.2 eV (0.87 on average) were 58% off, and 86% had the right sign. So rev-vdW-DF2 missed our pass mark (0.2 eV and 25%, with differences under 50% off and 85% right in sign). RPBE met it. Trends between faces are barely tested. No measured case had a halogen, a precursor or a large ligand, or was on Mo or a silicide.", "In all 26 whole reactions that were checked against tabulated enthalpies (of metal halides, carbonyls and RuO₄), all four methods put the way from the gaseous precursor to the film too far uphill, by a mean 1.6 to 1.9 eV a molecule (47% to 57% of the mean size). Their spread doesn't show this error, and how it's shared among the steps is unknown.", "A random 162 steps were searched again on PET-MAD alone, about three times as hard and from another seed. In rev-vdW-DF2 its top was over 0.1 eV lower (about 14% of a typical barrier) in 24, and that much higher in 11. Only 10 of the lower ones were converged saddles that lead to the products, and those were at most 0.5 eV lower.", "As a test of the program alone, VASP made r²SCAN+rVV10 single points on the same structures for 1099 steps of smaller fragments without spin. Its barriers differed from our DFT code's by a mean 0.004 eV (0.6% of their mean size), and by at most 0.03."], "outcome": "The top is a saddle that was converged on DFT's forces, with a negative curvature along its mode. DFT relaxations from its two sides gave the structures before and after it. Those could stop at 0.05 eV/Å, so either may be a shelf and no true minimum.", "top_above_the_reactants_eV": {"rev-vdW-DF2": 0.37, "r²SCAN+rVV10": 0.45, "optB88-vdW": 0.33, "RPBE": 0.31, "range": "0.14 eV, 38% of their mean size (0.12 eV without RPBE)"}, "reaction_energy_eV": {"rev-vdW-DF2": -0.08, "r²SCAN+rVV10": -0.1, "optB88-vdW": -0.07, "RPBE": -0.02, "range": "0.08 eV, of values near zero (0.03 eV without RPBE)", "signs": "too near zero to tell"}, "rates": {"about": "By transition-state theory, at kT/h over the highest in free energy of the top and the two sides, with no tunnelling, diffusion or count of equivalent paths. Where two fragments meet, a constant is per site, and is to be multiplied by both coverages. The adsorbate's atoms vibrate harmonically on a rigid slab, with imaginary modes and those under 50 cm⁻¹ raised to that, which understates the entropy of what is loosely bound.", "°C": [200, 300, 400], "forward": {"rev-vdW-DF2_zero_point_change_to_the_top_eV": -0.03, "rev-vdW-DF2_prefactor_over_the_top_at_300_°C_per_s": "1.7e+13", "log10_rate_constant_per_s": {"rev-vdW-DF2": [9.6, 10.3, 10.7], "r²SCAN+rVV10": [8.7, 9.6, 10.1], "optB88-vdW": [10.0, 10.6, 11.1], "RPBE": [10.3, 10.8, 11.2], "range": [1.6, 1.2, 1.1], "range_without_RPBE": [1.3, 1.0, 1.0]}}, "backward": {"rev-vdW-DF2_zero_point_change_to_the_top_eV": -0.01, "rev-vdW-DF2_prefactor_over_the_top_at_300_°C_per_s": "1.8e+13", "log10_rate_constant_per_s": {"rev-vdW-DF2": [8.5, 9.4, 10.0], "r²SCAN+rVV10": [7.4, 8.4, 9.2], "optB88-vdW": [9.1, 9.9, 10.4], "RPBE": [9.8, 10.5, 10.9], "range": [2.4, 2.1, 1.7], "range_without_RPBE": [1.7, 1.5, 1.2]}}}, "in_rev-vdW-DF2": {"apart": {"Al(CH3)I*": "Al to 7 Mo; C to 1 Mo; I to 1 Mo", "AlI*": "Al to 7 Mo; I to 1 Mo", "CH3*": "C to 3 Mo"}, "along_the_path": {"before": {"eV_against_the_top_on_the_structures_mesh": -0.38, "parting_Al1–C2_Å": 2.18, "bonded": "Al to 7 Mo; C to 1 Mo; I to 1 Mo"}, "top": {"eV_against_the_top_on_the_structures_mesh": 0.0, "parting_Al1–C2_Å": 3.6, "bonded": "Al to 7 Mo; C to 1 Mo; I to 1 Mo"}, "after": {"eV_against_the_top_on_the_structures_mesh": -0.45, "parting_Al1–C2_Å": 4.32, "bonded": "Al to 7 Mo; C to 2 Mo; I to 1 Mo"}}, "at_the_top": {"bonds_to_the_slab_Å": {"Al1–Mo(s)": [2.62, 2.71, 2.8, 2.85, 2.97, 3.03, 3.09], "C2–Mo(s)": [2.17], "I6–Mo(s)": [2.82]}, "own_bonds_Å": {"C2–H3": 1.1, "C2–H4": 1.1, "C2–H5": 1.1, "Al1–I6": 2.78}, "bader_charge_e": -0.27, "bader_charges_e": {"Al1": 0.72, "C2": -0.41, "H3": -0.0, "H4": -0.01, "H5": -0.0, "I6": -0.57}, "work_function_eV": {"clean": 4.27, "with_it": 4.47}, "d_band_centre_of_the_bonded_atoms_when_clean_eV": -0.17, "largest_move_of_a_slab_atom_Å": 0.2, "wavenumbers_cm-1": "103i 20 44 88 94 105 180 208 293 401 428 472 1086 1344 1363 2891 2963 2991", "structure_Å": "Al1 0.00 0.00 0.99; C2 3.36 -0.41 2.22; H3 2.83 0.40 2.75; H4 4.44 -0.27 2.39; H5 3.06 -1.38 2.66; I6 -0.39 2.03 2.85; Mo(s) 0.04 0.09 -1.62; Mo(s) 0.86 -2.31 -0.66; Mo(s) 1.69 1.97 -0.68; Mo(s) -2.46 0.58 -0.68; Mo(s) 2.64 -0.41 0.17; Mo(s) -1.69 -1.88 0.01; Mo(s) -0.85 2.58 0.12"}}, "run_times": ["a search for a fragment's poses with the learned potential PET-MAD (90 atoms): 687 s on 16 vCPUs (Intel Xeon).", "a search for a step's saddles with the learned potential PET-MAD (90 atoms): 2,343 s on 16 vCPUs (Intel Xeon).", "rev-vdW-DF2 search for a saddle and its ends in our DFT code, with the learned potential PET-MAD choosing the steps (90 atoms): 1,216 s on 16 vCPUs (AMD EPYC).", "rev-vdW-DF2 relaxation of a slab in our DFT code (84 atoms): 71 s on 16 vCPUs (Intel Xeon).", "rev-vdW-DF2 single point on a slab in our DFT code, with a search for lower electronic states, 3 runs (84 to 90 atoms): 55 to 929 s each on 16 vCPUs (AMD EPYC, Intel Xeon).", "r²SCAN+rVV10 single point on a slab in our DFT code, with a search for lower electronic states, 2 runs (84 to 90 atoms): 183 to 1,259 s each on 16 vCPUs (AMD EPYC, Intel Xeon).", "optB88-vdW single point on a slab in our DFT code, with a search for lower electronic states, 2 runs (84 to 90 atoms): 81 to 161 s each on 16 vCPUs (Intel Xeon).", "RPBE single point on a slab in our DFT code, with a search for lower electronic states, 2 runs (84 to 90 atoms): 63 to 168 s each on 16 vCPUs (Intel Xeon).", "searches for saddles and their ends with a learned potential, and not DFT (90 atoms): 26 s on one shared H100.", "rev-vdW-DF2 force constants of an adsorbate by finite differences in our DFT code (90 atoms): 905 s on 16 vCPUs (AMD EPYC)."]}